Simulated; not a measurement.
{"formula": "NbCuSi", "space_group": "I4/mmm", "property": "electric field gradients and quadrupole couplings", "method": {"name": "r²SCAN", "program": "dft", "known_error": "In our tests on 74 crystals, 83 quadrupole couplings of various elements lay typically 10% from the measured ones, and within 25% four times in five, though small ones can be far off."}, "notes": ["The gradients are for atoms at rest. Vzz is the tensor's principal value of largest size. A coupling is the size of eQVzz/h, for the isotope's tabulated quadrupole moment Q (Stone, IAEA, INDC(NDS)-0833, 2021)."], "caution": "Some of these results are doubtful; see the notes after them.", "values": {"sites": {"Nb": {"Vzz_1e21_V_per_m2": -1.82, "asymmetry": 0.0, "isotope": "93Nb", "quadrupole_coupling_size_MHz": 14.1, "highest_NQR_line_MHz": 2.34}, "Cu": {"Vzz_1e21_V_per_m2": -3.29, "asymmetry": 0.37, "Vzz_axis": "at right angles to c", "isotope": "63Cu", "quadrupole_coupling_size_MHz": 17.5, "highest_NQR_line_MHz": 8.93}, "Si": {"Vzz_1e21_V_per_m2": 0.78, "asymmetry": 0.0}}}, "structure": {"cell": {"a": 3.579, "c": 13.073}, "sites": [["Nb", "4e", 0, 0, 0.1776], ["Cu", "4c", 0, 0.5, 0], ["Si", "4e", 0, 0, 0.3768]], "relaxed_in": "r²SCAN", "starting_structure": "a calculated one from the Alexandria database"}, "ground_state": {"method": "r²SCAN", "program": "dft", "energy_above_hull_meV_per_atom": 20, "magnetic_order": "none"}, "notes_on_the_results": {"notes": ["By Löwdin's projections, Cu's d orbitals hold 9.68 electrons, and dxy + dx²−y² − (dxz + dyz)/2 − dz² is −0.09, with z along the axis of Vzz. These counts move charge from anions to cations, so they compare only between sites with like neighbours, and to about 0.03 electron. A positive imbalance makes Vzz more positive, but uneven p orbitals, which aren't counted, often outweigh it.", "At Nb and Si, a coarser mesh of k-points may change the gradient by up to a quarter, or by 0.04 × 10²¹ V/m² where it is small.", "The remaining notes are on the crystal's structure and ground state.", "The crystal lies 20 meV per atom above another structure of this formula, one from OQMD in space group P4/nmm."]}, "run_times": {"this_property": ["r²SCAN single point with electric field gradients (6 atoms, 4,608 k-points): 9 s on 16 vCPUs (AMD EPYC).", "r²SCAN single point with electric field gradients (6 atoms, 2,352 k-points): 17 s on 4 vCPUs (AMD EPYC).", "r²SCAN single point (6 atoms, 1,125 k-points): 12 s on 4 vCPUs (AMD EPYC).", "Together these used 4.3 vCPU-minutes."]}}